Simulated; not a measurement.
{"formula": "TbAg(C2O4)(SO4)·H2O", "space_group": "C2/m", "property": "effective masses", "method": {"name": "r²SCAN+rVV10 without spin–orbit coupling or phonons, as the bare bands' conductivity masses, averaged over each edge's carriers at 300 K", "program": "Our DFT code and BoltzTraP2 26.3.1"}, "notes": ["A carrier's mass is the harmonic mean over directions.", "The distance to the next band is the least at one k-point, among the states within 0.1 eV of the edge.", "Real 4f levels, which are left out, can lie within the gap, and then take the place of a band edge.", "Values are capped at 50 mₑ. A heavier mass is only rough, and the interpolation's noise can make it far too light.", "Coordinates of k are in the reciprocal axes of the conventional cell.", "The remaining notes are on the crystal's structure and ground state.", "Tb is calculated as trivalent, with its 4f electrons held in the core, so their moment and levels are left out. Its PAW file is pslibrary's, regenerated with an added f projector that was set by agreement with VASP.", "Tb's filled 4f level can really lie above the anions' bands, and narrow the gap greatly.", "r²SCAN+rVV10 puts Cu's and Ag's filled d levels too high, so such a compound's gap is typically 0.8 to 1.5 eV too narrow, and can close."], "caution": "Some of these results are doubtful; see the notes after them.", "values": {"electron_mass_mₑ": 9.9, "electron_masses_by_direction_mₑ": {"along b": 6.6, "along c": 6.9, "normal to the bc plane": "over 50"}, "electron_density_of_states_mass_mₑ": 9.8, "effective_density_of_conduction_states_at_300_K_per_cm3": 7.7e+20, "conduction_bottom_at": "zone-boundary point k = (0.5, 0.5, −0.5)", "distance_to_the_next_conduction_band_eV": 0.04, "hole_mass_mₑ": 3.1, "hole_masses_by_direction_mₑ": {"along b": 1.9, "at 7° from c": 2.7, "at 7° from the normal to the bc plane": 13}, "hole_density_of_states_mass_mₑ": 6.3, "effective_density_of_valence_states_at_300_K_per_cm3": 3.9e+20, "valence_top_at": "Γ", "distance_to_the_next_valence_band_eV": 0.03}, "structure": {"cell": {"a": 13.526, "b": 6.876, "c": 9.011, "beta": 116.12}, "sites": [["Ag", "4i", 0.0818, 0, 0.1665], ["Tb", "4i", 0.2444, 0, 0.7623], ["H", "4i", 0.3053, 0, 0.4813], ["H", "4i", 0.4179, 0, 0.6416], ["C", "4g", 0, 0.39, 0], ["C", "4i", 0.0182, 0, 0.4305], ["S", "4i", 0.3283, 0, 0.2031], ["O", "4i", 0.0557, 0, 0.7154], ["O", "4i", 0.1198, 0, 0.4723], ["O", "4i", 0.2561, 0, 0.0229], ["O", "4i", 0.3378, 0, 0.6006], ["O", "4i", 0.4441, 0, 0.238], ["O", "8j", 0.0896, 0.3083, 0.0892], ["O", "8j", 0.1986, 0.3274, 0.7217]], "relaxed_in": "r²SCAN+rVV10", "starting_structure": "a calculated one from the Materials Project"}, "ground_state": {"method": "r²SCAN+rVV10", "program": "our DFT code", "energy_above_hull_meV_per_atom": 54, "magnetic_order_without_4f_moments": "none"}, "notes_on_the_results": {"notes": ["Electrons, whose edge lies at the zone-boundary point k = (0.5, 0.5, −0.5): 6.56 mₑ along b, 6.89 along c and 180 normal to the bc plane, with a harmonic mean of 9.90. Their density-of-states mass, with all bands and valleys, is 9.77 mₑ. At the edge's own wavevector, the next band lies 0.19 eV higher. Among the states within 0.1 eV of the edge, that vertical distance falls to about 0.04 eV."], "on_the_method": {"known_error": "We have no test on bands as narrow as its electrons' and holes', whose masses depend strongly on the functional, and whose real carriers often hop as small polarons."}}, "run_times": {"this_property": ["Our DFT code, r²SCAN+rVV10 single point with band energies, 5 runs (32 atoms, 30 k-points): from 15 s (bands at 46 k-points) to 62 s (bands at 279 k-points) on 16 vCPUs (AMD EPYC), summing to 3.7 min.", "BoltzTraP2, band interpolation and Boltzmann transport (32 atoms, 6 bands, 565 irreducible k-points): 6 s on 4 vCPUs (AMD EPYC).", "Together these used 59 vCPU-minutes."]}}